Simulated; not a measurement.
{"formula": "ScSi", "space_group": "Cmcm", "property": "optical response and colour of a metal", "method": {"name": "r²SCAN", "program": "dft", "known_error": "In our tests on 21 metals, its reflectance near 633 nm missed the measured one by 4 percentage points in the median, but by 19 to 28 in copper, TiN and AuAl₂, and in an earlier test by 38 in VN."}, "notes": ["The spectrum is that of independent particles, without local fields or spin–orbit coupling. The free electrons' damping isn't calculated, but taken as 0.1 eV. The transitions between bands are smeared by 0.1 eV, and their lifetimes, which would smooth peaks and dips, are left out.", "A reflectance is a flat surface's at normal incidence, and the colour is that of its mirror reflection in daylight. They and ε are means over polarisations. The film is free-standing and has that mean ε, and the sunlight is AM1.5G. The sphere is far smaller than the wavelength, and a value for a range is a mean over photon energy. The dip is the lowest clear local minimum from 390 to 750 nm, and its place is only rough.", "The lowest plasmon is taken as the first energy at which ε₁ rises through zero with an ε₂ under 2, or under 5 if that zero is sharp. The strongest peak of energy loss can lie far higher. Over 8 eV ε₁ often grazes zero, so the plasmon can be many eV wide, and another zero could have counted. Its energy hasn't been tested against measurement."], "structure": {"cell": {"a": 3.992, "b": 9.892, "c": 3.663}, "sites": [["Sc", "4c", 0, 0.139, 0.25], ["Si", "4c", 0, 0.4193, 0.25]], "relaxed_in": "r²SCAN", "starting_structure": "a calculated one from the Materials Project"}, "values": {"unscreened_plasma_energy_of_free_electrons_eV": 4.0, "least_unscreened_plasma_energy_over_polarisations_eV": 2.37, "polarisation_of_plasmon_and_onset": "along c", "lowest_plasmon_eV": 16.32, "interband_onset_eV": null, "reflectance_percent": {"450 nm": 44, "550 nm": 41, "633 nm": 41, "650 nm": 42}, "permittivity_at_633_nm": {"ε1": 6.4, "ε2": 13}, "dip_in_reflectance": {"wavelength_nm": 560, "reflectance_percent": 40}, "interband_ε2": {"0.5 eV": 9.1, "0.75 eV": 29, "1 eV": 24, "1.25 eV": 16, "1.5 eV": 12, "2 eV": 13, "3 eV": 15, "5 eV": 12}, "colour_CIELAB": {"L*": 71, "a*": 0, "b*": -4, "C*": 4}, "sunlight_absorbed_by_an_opaque_piece_percent": 50, "daylight_through_a_10_nm_film_percent": 31, "width_of_hyperbolic_range_eV": 0.42, "absorption_of_a_small_sphere_in_water_um2_per_um3": {"400 to 700 nm": 13, "700 to 1350 nm": 7.7}, "mean_interband_ε2_from_800_to_2500_nm": 19}, "ground_state": {"method": "r²SCAN", "program": "dft", "energy_above_hull_meV_per_atom": 0, "magnetic_order": "none"}, "notes_on_the_results": {"notes": ["The free electrons' plasma energy is 4.00 eV (2.4 along a, 2.9 along b and 5.8 along c). The plasmon is given for light polarised along c, where the crystal conducts best. That polarisation's ε₁ first rises through zero at 1.55 eV, but with an ε₂ of 9.5 that is too damped to count as a plasmon. The lowest zero that is sharp, or has little loss, is the plasmon at 16.32 eV.", "Up to 8 eV, the mean ε₂ of the transitions between bands has local peaks of 33 at 0.8 eV, 16 at 2.6 eV and 12 at 5.0 eV. For light polarised along c, the ε₂ of the transitions between bands is already over 1 at 0.3 eV, the lowest energy that is looked at, so no onset is given. A clear window, in which it stays under 1 just above the plasmon, is looked for only where the plasmon lies under 5 eV.", "At 633 nm, depending on the polarisation, it reflects 46% along a, 40% along b and 38% along c, a contrast of 7 points by the unrounded values.", "The absorption of a small sphere of it in water has no strong, clear peak between 0.5 and 5 eV, but rises to 42 μm² per μm³ by 5 eV. The sphere's plasmon needs ε₁ near −3.5 and a small ε₂.", "From 0.50 eV to 0.92 eV the crystal is hyperbolic: ε₁ is negative for one polarisation and positive for another, and in both larger in size than ε₂. The loss matters least at 0.70 eV, where ε is 19 + 13i along a, 45 + 53i along b and −47 + 16i along c. Its lower end is set by the positive ε₁, where ε is 20 + 21i along b. Its upper end is set by the positive ε₁, where ε is 19 + 20i along a."]}, "run_times": {"this_property": ["r²SCAN single point with independent-particle optics (4 atoms, 864 k-points, 32 empty bands): 3.7 min on 4 vCPUs (Intel Xeon)."]}}